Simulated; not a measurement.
{"formula": "SrAlO(BO3)", "space_group": "Pccn", "property": "Bader charges", "method": {"name": "r²SCAN, with Bader's analysis of the density", "program": "our DFT code", "known_error": "In our tests on over 100 crystals, our DFT code's and VASP's mean charges of an element differed by 0.01 e in the median, and by about 0.3 e at most, in perchlorates, where our DFT code's match a calculation with all the electrons."}, "notes": ["Sites are numbered by element in the order of the structure's list, and are given only where an element's atoms differ by 0.05 e or more.", "A Bader charge is not an oxidation state: in a salt it's usually smaller, and in an alloy it also counts how the atoms share the space.", "Our own script averages the atoms' charges, and gives any maximum of the density on a bond between two like atoms of a non-metal or metalloid to those atoms.", "The remaining notes are on the crystal's structure and ground state.", "A crystal with this formula and space group has been made, but this one began from another, predicted structure, and needn't have the same arrangement of atoms.", "The gap in r²SCAN is typically 20 to 30% too narrow, by our tests."], "structure": {"cell": {"a": 8.871, "b": 15.18, "c": 5.716}, "sites": [["Sr", "8e", 0.1148, 0.1483, 0.1064], ["Al", "8e", 0.2411, 0.551, 0.1368], ["B", "8e", 0.0223, 0.6419, 0.8777], ["O", "8e", 0.0787, 0.6154, 0.0925], ["O", "8e", 0.1003, 0.6207, 0.6754], ["O", "8e", 0.1096, 0.1875, 0.635], ["O", "8e", 0.2274, 0.0137, 0.8883]], "relaxed_in": "r²SCAN", "starting_structure": "a calculated one from the Open Quantum Materials Database"}, "values": {"mean_charges_e": {"Sr": 1.67, "Al": 2.56, "B": 2.42, "O": -1.66}, "charges_of_unlike_sites_e": {"O1": -1.67, "O2": -1.67, "O3": -1.62, "O4": -1.69}, "mean_basin_volumes_Å3": {"Sr": 17.1, "Al": 3.5, "B": 1.7, "O": 17.8}}, "ground_state": {"method": "r²SCAN", "program": "our DFT code", "energy_above_hull_meV_per_atom": 1, "magnetic_order": "none"}, "notes_on_the_results": {"notes": ["The basins leave out 3% of the cell, where the density is under 0.001 electrons per bohr³."]}, "run_times": {"this_property": ["Our DFT code, r²SCAN single point with Bader charges (56 atoms, 60 k-points): 55 s on 16 vCPUs (AMD EPYC)."]}}